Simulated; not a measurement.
{"what": "Modifying a surface, as before an etch: added HCl, on hydroxylated monoclinic HfO₂(001), with 7.6 bridging OH per nm²", "coverage": "1 HCl molecule in the cell, which is 0.9 per nm², or 1/4 for each (1×1) cell of the unreconstructed face", "series": "The coverage changes, through 1, 2, 4, 6 and 8 in the cell.", "method": "Plane-wave PAW DFT in our DFT code, with a smooth cutoff centred on 570 eV, a Γ-centred 2×2 mesh, a dipole correction, and Gaussian smearing of 0.02 eV, extrapolated to zero. Slabs and gases were relaxed in r²SCAN+rVV10. RPBE, rev-vdW-DF2 and HSE06 are single points on the r²SCAN+rVV10 structures and lattice, and of those only rev-vdW-DF2 has dispersion. The cell keeps the untreated lattice, so a modified layer can be strained. Energies have no zero-point, thermal or spin–orbit terms, and none is a barrier. Each slab's energy had a search for lower electronic states, spin-polarised ones included (a lighter one in HSE06). Each gas is the lowest of a few shapes, in each functional's own lowest spin, which needn't be the measured ground state.", "starting_surface": "Hf₃₂H₁₆O₇₂, over 105.5 Å². The slab was cut from the bulk crystal, with 4 trilayers, of which the lowest is held. Water was split on it, at places that were sought with the learned potential PET-MAD and ranked in r²SCAN+rVV10. Its back has the same ending, which is held too.", "search": "Basin hopping with short anneals, on the learned potentials PET-MAD-XS and PET-MAD-S (1.6), which have no spin, tried 4,579 structures, with the added atoms on the surface, in its bonds and beneath it. The lowest structures on like materials and with other added elements were also tried here, first on a learned potential. The structure shown was missed by this coverage's own search, and made from the lowest with another element in the added one's place. The surface's own atoms could move, but none was added or lost. A structure didn't count if a molecule had come off (but for a hydride that hydrogen bonds hold), if two like added atoms had bonded, if one lay among the held atoms, or if it stood over 6 Å above the starting top. DFT calculated 17 of them and relaxed 13, with PET-MAD-S choosing the optimiser's steps. The lowest in this cell needn't be the real surface's form, nor one that it can reach.", "known_errors": "This surface's values haven't been checked against measurements. On elemental metals, r²SCAN+rVV10 overbound 14 measured adatoms by a mean 12% of their bonds (0.41 eV), and RPBE erred by 5%. Against nine measured enthalpies of reactions among main-group gases, the bare electronic energies were off by a mean 2% (0.16 eV) in r²SCAN+rVV10, 8% in RPBE, 5% in rev-vdW-DF2 and 2% in HSE06. Against four of tungsten's fluorides, which also lack spin–orbit coupling, r²SCAN+rVV10 overbound by a mean 7% (0.9 eV). Removal energies haven't been checked against measurements, and aren't etch rates. They can jump by several eV between coverages, with how well the hole heals. Of about 1,600 whose remaining atoms another calculation also reached, a fifth were over 10% lower with the rest in its lowest known form. RPBE's removal energies can be far below the others'. In one test each on Si, TiN and HfO₂, relaxing the slabs in RPBE at its own volume raised them by 1, 5 and 19% (up to 0.65 eV), which closed under a fifth of that difference. A second search, twice as hard and from another seed, ended over 0.05 eV a cell above or below the first in 3 of 78 plain overlayers, and in 33 of 76 rebuilt layers. Those 33 differed by a median 3% of the mean reaction energy (0.04 eV), and four by over 10%. On the same structures and one k-point, VASP differed from our DFT code by a mean 0.7% in both 173 reaction energies (0.01 eV) and 100 removal energies (0.03 eV).", "lowest_structure_in_r²SCAN+rVV10": "The added atoms lie on the surface, and break none of its back bonds. Still whole: 0 of the 1 HCl.", "reaction_energies_eV (negative is downhill)": [{"reaction": "HCl(g) → HCl(surface, split or whole)", "mean_from_the_starting_surface": {"r²SCAN+rVV10": -1.72, "RPBE": -0.8, "rev-vdW-DF2": -1.47, "HSE06": -1.35}, "methods_on_its_sign": "they agree"}], "taking_off_an_atom": {"about": "The energy to take one atom of the surface into the gas, alone or with ligands from within 5 Å. PET-MAD-S ranked up to 12 unlike atoms that have enough within that reach, mostly with only their own and the nearest others, and DFT relaxed what the easiest of those left behind. That had no further search, so each value is an upper bound on its reaction's energy in this cell. A lone atom was taken from a modified site. Bonds and moves are net changes, since a like atom can drop into the hole. Only these products were tried.", "from_this_surface": [{"leaves_as": "H₂O(g)", "its_unpaired_electrons_in_r²SCAN+rVV10": 0, "energy_eV": {"r²SCAN+rVV10": 2.03, "RPBE": 0.84, "rev-vdW-DF2": 1.7, "HSE06": 1.61}, "methods_on_the_sign": "they agree", "bonds_cut": {"Hf–O": 2, "O–H": 1}, "its_ligands": "It had 1 of its 2 ligands, and took 1 from other atoms.", "atoms_tried": 12, "largest_move_of_the_rest_Å": 0.45, "with_the_rest_in_its_lowest_known_form": {"about": "Another calculation reached a lower structure of the remaining atoms, by taking H₂O off the surface with added HCl (1 in the cell), in another structure of that surface. Getting there from this one may take several hops, which weren't calculated.", "energy_eV": {"r²SCAN+rVV10": 1.8, "RPBE": 0.59, "rev-vdW-DF2": 1.47, "HSE06": 1.35}}}]}, "the_modified_layer": {"about": "All in r²SCAN+rVV10, as means over each group. For the surface's own atoms, two numbers are the values before and after the modification. Bonds are judged by distance. A back bond joins two of the starting surface's atoms, other than H and terminal groups, and counts as broken once it's 25% longer or another atom has gone into it. ICOHP (more negative for a stronger covalent bond, and not a bond energy) and the bond order ICOBI come from our DFT code's own, still provisional projection, and compare only between bonds of the same elements. Bader's charges are left out where their basins are in doubt. Löwdin's depend on the projection, and show only trends.", "added_atoms": [{"atoms": "1 Cl, bonded to 1 Hf", "height_over_those_Å": 2.36, "Bader_charge_e": -0.74, "Löwdin_charge_e": -0.48, "Cl–Hf": {"length_Å": 2.581, "ICOHP_eV": -3.53, "ICOBI": 0.54}}, {"atoms": "1 H, bonded to 1 O", "height_over_those_Å": 0.92, "Bader_charge_e": 0.6, "Löwdin_charge_e": 0.4, "H–O": {"length_Å": 0.966, "ICOHP_eV": -9.18, "ICOBI": 0.77}}], "lowest_and_highest_added_atom_over_the_starting_top_Å": [0.2, 0.76], "mean_distance_to_the_nearest_like_added_atom_Å": {"Cl": 10.18, "H": 10.18}, "the_surface's_atoms": [{"atoms": "1 Hf, bonded to 1 Cl of the added atoms", "rise_Å": 0.08, "Bader_charge_e": [2.69, 2.71], "change_of_Löwdin_charge_e": -0.05, "back_bonds_an_atom": {"before": 6.0, "kept": 6.0}, "kept_back_bonds": {"to": "O", "length_Å": [2.093, 2.153], "ICOHP_eV": [-5.05, -4.54], "ICOBI": [0.62, 0.545]}}, {"atoms": "1 O, bonded to 1 H of the added atoms", "rise_Å": 0.03, "Bader_charge_e": [-1.28, -1.31], "change_of_Löwdin_charge_e": -0.02, "back_bonds_an_atom": {"before": 2.0, "kept": 2.0}, "kept_back_bonds": {"to": "Hf", "length_Å": [1.985, 2.218], "ICOHP_eV": [-6.67, -3.73], "ICOBI": [0.88, 0.43]}}], "broken_back_bonds_in_the_cell": 0}, "levels_eV": {"about": "The edges are the highest filled and lowest empty levels on the mesh, from the vacuum over the top face. The whole slab's are often states of its untreated back, so the upper half's take only levels with a third or more of their weight above about the starting slab's middle, and can jump by 1 eV or more as a level crosses that share. They are a thin slab's, which may be surface states, and aren't the bulk's ionisation energy or electron affinity.", "edges": {"r²SCAN+rVV10": {"before": {"whole_slab": [-7.09, -2.26], "upper_half": [-7.09, -2.26]}, "after": {"whole_slab": [-6.88, -2.29], "upper_half": [-6.88, -2.29]}}, "HSE06": {"before": {"whole_slab": [-7.82, -1.85], "upper_half": [-7.85, -1.85]}, "after": {"whole_slab": [-7.56, -1.87], "upper_half": [-7.56, -1.87]}}}, "rise_of_the_vacuum_level_over_the_held_atoms'_potential": {"r²SCAN+rVV10": -0.02, "RPBE": 0.01, "rev-vdW-DF2": -0.02, "HSE06": -0.04}}, "other_structures": {"others_that_r²SCAN+rVV10_relaxed_to_within_0.01_to_0.2_eV_a_cell": 5, "some_with_other_sites_or_bonds (which needn't be the next lowest)": [{"r²SCAN+rVV10_energy_above_this_one_eV_a_cell": 0.46, "added_atoms": "1 Cl bonded to 1 Hf; 1 H bonded to 1 O. Broken bonds of the surface's own: 1."}]}, "structure": {"about": "Relaxed in r²SCAN+rVV10, in Cartesian Å, and without its 77 deepest atoms.", "cell": [[10.179, 0.0, 0.0], [0.0, 10.368, 0.0], [0.0, 0.0, 31.0]], "added": ["Cl 4.64 0.98 14.23", "H 2.35 1.38 13.68"], "others": ["H 2.99 8.72 13.82", "H 8.55 3.26 13.48", "H 8.55 8.43 13.46", "H 3.63 3.17 13.36", "H 6.83 0.90 13.36", "H 6.90 5.81 13.12", "O 8.03 3.92 13.00", "O 2.97 3.76 12.96", "O 8.00 9.04 12.96", "H 1.64 5.68 12.91", "O 2.97 8.92 12.89", "O 7.50 1.37 12.83", "O 2.32 6.38 12.80", "O 7.52 6.48 12.80", "O 2.12 1.22 12.75", "H 1.08 10.28 12.56", "O 0.46 9.58 12.23", "O 5.56 4.41 12.22", "O 0.51 4.39 12.18", "O 5.68 9.60 11.87", "Hf 3.97 0.18 11.87", "Hf 3.86 5.31 11.77", "Hf 8.98 5.32 11.74", "Hf 8.81 0.19 11.74", "Hf 6.67 2.94 11.53", "Hf 1.59 2.87 11.50", "Hf 1.70 7.97 11.46", "Hf 6.73 8.01 11.45", "O 10.10 6.98 11.28", "O 10.05 1.73 11.25", "O 5.01 6.92 11.24", "O 5.00 1.82 11.22", "O 3.22 9.13 10.44", "O 8.27 3.93 10.42", "O 3.18 3.96 10.40", "O 8.30 9.12 10.39", "O 2.73 1.26 10.24", "O 2.70 6.46 10.20", "O 7.78 1.25 10.20", "O 7.85 6.43 10.18", "O 0.90 8.66 9.59", "O 5.97 3.49 9.58", "O 0.87 3.46 9.57"]}, "run_times": ["r²SCAN+rVV10 relaxation of the starting surface in our DFT code, with other functionals' single points (120 atoms): 681 s on 16 vCPUs (AMD EPYC).", "r²SCAN+rVV10 relaxations of a gas in our DFT code, with other functionals' single points, 2 runs (2 to 3 atoms): 291 to 800 s each on 8 vCPUs (AMD EPYC).", "relaxations with the treatment undone, on the learned potential PET-MAD-S (1.6): 36 s on 16 vCPUs (AMD EPYC 9755).", "HSE06 single points in our DFT code, from r²SCAN+rVV10's states (120 atoms): 62 s on one H200.", "basin hopping on the learned potentials PET-MAD-XS and PET-MAD-S (1.6), 2 runs (122 atoms): 1,180 to 2,491 s each on 16 vCPUs (AMD EPYC, Intel Xeon).", "r²SCAN+rVV10 relaxations of a coverage's candidates in our DFT code, with other functionals' single points, 2 runs (122 atoms): 1,405 to 4,782 s each on 16 vCPUs (Intel Xeon).", "relaxations with a learned potential, and not DFT, 2 runs (122 atoms): 1 s each on one shared H100.", "r²SCAN+rVV10 relaxations of the surfaces that products leave behind, in our DFT code, with other functionals' single points (119 atoms): 2,041 s on 16 vCPUs (AMD EPYC 9755).", "HSE06 single points in our DFT code, from r²SCAN+rVV10's states (122 atoms): 98 s on one H100."]}